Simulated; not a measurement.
{"series": "Loss of OH from Ti(OH)3Z as a radical, in the gas", "what_changes": "the ligand Z, which stays", "about": "These values are gathered from the members' own records, and the series may have further members that aren't given here. A pair of members is compared in the methods that have both. The methods disagree on it if two put it in opposite orders, each by more than any stated margin, and it's otherwise too close to tell if one is within that margin. Signs are counted likewise. A percentage is null where the mean size is within the margin. Agreement between methods doesn't show that they're right.", "quantities": [{"quantity": "the reaction's enthalpy at 298 K, in kJ/mol", "methods_and_checks": ["Single points, in Gaussian bases, on PBE0-D3(BJ) structures, with shared vibrational and spin–orbit terms. CCSD(T) is in a triple-zeta basis, with MP2's correction to quadruple zeta. A member may never have been made. The check that follows covers only the members that are marked as within it. On 30 measured transition metals' bond enthalpies (nearly all to F, Cl or methyl, and none of them to Zr or Hf), ωB97M-V is off by a mean of 18 kJ/mol (4.8%), and passes the marks that were set beforehand."], "members": [{"member": "TiCp(OH)3 (Z = Cp)", "ωB97M-V": 373.6, "PBE0-D3(BJ)": 376.0, "r²SCAN-D4": 406.3, "ωB97M(2)": 395.0, "CCSD(T)": 396.9}, {"member": "Ti(MeCp)(OH)3 (Z = MeCp, methylcyclopentadienyl)", "ωB97M-V": 379.3, "PBE0-D3(BJ)": 381.0, "r²SCAN-D4": 411.5, "ωB97M(2)": 401.1, "CCSD(T)": 402.5}, {"member": "Ti(C5Me5)(OH)3 (Z = C5Me5, pentamethylcyclopentadienyl)", "ωB97M-V": 396.3, "PBE0-D3(BJ)": 395.4, "r²SCAN-D4": 425.1, "ωB97M(2)": 418.2, "CCSD(T)": 418.3}, {"member": "TiF(OH)3 (Z = F)", "ωB97M-V": 427.2, "PBE0-D3(BJ)": 430.0, "r²SCAN-D4": 458.4, "ωB97M(2)": 440.8, "CCSD(T)": 441.9}, {"member": "TiCl(OH)3 (Z = Cl)", "ωB97M-V": 417.8, "PBE0-D3(BJ)": 422.2, "r²SCAN-D4": 451.8, "ωB97M(2)": 434.6, "CCSD(T)": 436.2}, {"member": "Ti(NMe2)(OH)3 (Z = NMe2, dimethylamido)", "ωB97M-V": 431.7, "PBE0-D3(BJ)": 432.6, "r²SCAN-D4": 456.1, "ωB97M(2)": 446.6, "CCSD(T)": 449.9}, {"member": "Ti(OH)4 (Z = OH, hydroxo)", "ωB97M-V": 424.6, "PBE0-D3(BJ)": 427.0, "r²SCAN-D4": 453.9, "ωB97M(2)": 438.3, "CCSD(T)": 440.4}], "agreement": {"margin": 4.0, "all methods": {"on_each_member's_sign": {"agree": 7, "disagree": 0}, "on_each_pair's_order": {"agree": 17, "disagree": 0, "too_close_to_tell": 4}}, "PBE0-D3(BJ) against ωB97M-V": {"on_each_member's_sign": {"agree": 7, "disagree": 0}, "on_each_pair's_order": {"agree": 19, "disagree": 0, "too_close_to_tell": 2}, "mean_difference": 1.96, "mean_absolute_difference_as_percent_of_the_mean_size": 0.5, "mean_absolute_difference_in_changes_between_members_as_percent_of_their_mean_size": 6.8}, "r²SCAN-D4 against ωB97M-V": {"on_each_member's_sign": {"agree": 7, "disagree": 0}, "on_each_pair's_order": {"agree": 17, "disagree": 0, "too_close_to_tell": 4}, "mean_difference": 30.4, "mean_absolute_difference_as_percent_of_the_mean_size": 7.5, "mean_absolute_difference_in_changes_between_members_as_percent_of_their_mean_size": 13.2}, "ωB97M(2) against ωB97M-V": {"on_each_member's_sign": {"agree": 7, "disagree": 0}, "on_each_pair's_order": {"agree": 19, "disagree": 0, "too_close_to_tell": 2}, "mean_difference": 17.7, "mean_absolute_difference_as_percent_of_the_mean_size": 4.4, "mean_absolute_difference_in_changes_between_members_as_percent_of_their_mean_size": 16.0}, "CCSD(T) against ωB97M-V": {"on_each_member's_sign": {"agree": 7, "disagree": 0}, "on_each_pair's_order": {"agree": 20, "disagree": 0, "too_close_to_tell": 1}, "mean_difference": 19.4, "mean_absolute_difference_as_percent_of_the_mean_size": 4.8, "mean_absolute_difference_in_changes_between_members_as_percent_of_their_mean_size": 14.9}}}, {"quantity": "the length of the bond that breaks, in Å", "methods_and_checks": ["Relaxed in PBE0-D3(BJ), in the DFT code. On 33 measured gas-phase bond lengths, PBE0-D3(BJ) is off by a mean of 0.009 Å (0.5%), and passes the marks that were set beforehand."], "members": [{"member": "TiCp(OH)3 (Z = Cp)", "PBE0-D3(BJ)": 1.84}, {"member": "Ti(MeCp)(OH)3 (Z = MeCp, methylcyclopentadienyl)", "PBE0-D3(BJ)": 1.843}, {"member": "Ti(C5Me5)(OH)3 (Z = C5Me5, pentamethylcyclopentadienyl)", "PBE0-D3(BJ)": 1.854}, {"member": "TiF(OH)3 (Z = F)", "PBE0-D3(BJ)": 1.79}, {"member": "TiCl(OH)3 (Z = Cl)", "PBE0-D3(BJ)": 1.782}, {"member": "Ti(NMe2)(OH)3 (Z = NMe2, dimethylamido)", "PBE0-D3(BJ)": 1.816}, {"member": "Ti(OH)4 (Z = OH, hydroxo)", "PBE0-D3(BJ)": 1.802}]}]}